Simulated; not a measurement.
{"series": "Decomposition of M(N(CH3)2)4 in the gas", "what_changes": "the metal M", "about": "These values are gathered from the members' own records, and the series may have further members that aren't given here. A pair of members is compared in the methods that have both. The methods disagree on it if two put it in opposite orders, each by more than any stated margin, and it's otherwise too close to tell if one is within that margin. Signs are counted likewise. A percentage is null where the mean size is within the margin. Agreement between methods doesn't show that they're right.", "quantities": [{"quantity": "log10 of the forward rate per second of the first step of decomposition, or of a ceiling on it, at 300 °C", "methods_and_checks": ["Single points in Gaussian bases in the DFT code, on PBE0-D3(BJ) structures, for the single steps that a search with the learned potential OrbMol-v2 found likeliest. Saddles have transition-state theory's rates, and bonds that break without one a ceiling, from rejoining at every collision. The rates are for 10 Pa of the vapour in 100 Pa of N2, and are forward ones alone, so less is lost where the products rejoin. Surfaces, chains and routes of several steps aren't counted, and can be far faster. Against 5 measured rates of silanes' and aluminium alkyls' eliminations at high pressure, the rates were off by a mean factor of 18.1 in ωB97M-V, 19.8 in PBE0-D3(BJ) and 86.0 in r²SCAN-D4. As free-energy barriers, in ωB97M-V, 8 differences between them of over 0.2 eV (0.68 on average) were 29% off, and 100% had the right sign. So ωB97M-V missed our pass mark (tenfold, with differences under 50% off and 85% right in sign). No transition metal's rate was checked, nor the slowing at low pressure."], "members": [{"member": "Ti(N(CH3)2)4", "note": "In ωB97M-V at 300 °C the fastest is Ti(N(CH3)2)4 → Ti(CH3NCH2)(N(CH3)2)2 + HN(CH3)2, which has the rate of its saddle. It's for single molecules, with no oligomer counted. Its own record has doubts.", "ωB97M-V": -1.0, "PBE0-D3(BJ)": 0.4, "r²SCAN-D4": -0.2, "ωB97M(2)": -0.7, "CCSD(T)": -0.7}, {"member": "Zr(N(CH3)2)4", "note": "In ωB97M-V at 300 °C the fastest is Zr(N(CH3)2)4 → Zr(CH3NCH2)(N(CH3)2)2 + HN(CH3)2, which has only a ceiling. It's for single molecules, with no oligomer counted.", "ωB97M-V": -2.2, "PBE0-D3(BJ)": -2.3, "r²SCAN-D4": -2.6, "ωB97M(2)": -2.5}, {"member": "Mo(N(CH3)2)4", "note": "In ωB97M-V at 300 °C the fastest is Mo(N(CH3)2)4 → Mo(N(CH3)2)3(CH3N) + CH3, which has only a ceiling. It's for single molecules, with no oligomer counted. Its own record has doubts.", "ωB97M-V": 2.5, "PBE0-D3(BJ)": 4.1, "r²SCAN-D4": 6.6, "ωB97M(2)": 4.1}, {"member": "Hf(N(CH3)2)4", "note": "In ωB97M-V at 300 °C the fastest is Hf(N(CH3)2)4 → HfH(N(CH3)2)3 + CH3NCH2, which has the rate of its saddle. It's for single molecules, with no oligomer counted.", "ωB97M-V": -2.9, "PBE0-D3(BJ)": -3.7, "r²SCAN-D4": -3.3, "ωB97M(2)": -3.2}], "agreement": {"margin": 0.5, "all methods": {"on_each_member's_sign": {"agree": 3, "disagree": 0, "too_close_to_tell": 1}, "on_each_pair's_order": {"agree": 6, "disagree": 0}}, "PBE0-D3(BJ) against ωB97M-V": {"on_each_member's_sign": {"agree": 3, "disagree": 0, "too_close_to_tell": 1}, "on_each_pair's_order": {"agree": 6, "disagree": 0}, "mean_difference": 0.525, "mean_absolute_difference_as_percent_of_the_mean_size": 45.3, "mean_absolute_difference_in_changes_between_members_as_percent_of_their_mean_size": 50.0}, "r²SCAN-D4 against ωB97M-V": {"on_each_member's_sign": {"agree": 3, "disagree": 0, "too_close_to_tell": 1}, "on_each_pair's_order": {"agree": 6, "disagree": 0}, "mean_difference": 1.02, "mean_absolute_difference_as_percent_of_the_mean_size": 66.3, "mean_absolute_difference_in_changes_between_members_as_percent_of_their_mean_size": 84.5}, "ωB97M(2) against ωB97M-V": {"on_each_member's_sign": {"agree": 4, "disagree": 0}, "on_each_pair's_order": {"agree": 6, "disagree": 0}, "mean_difference": 0.325, "mean_absolute_difference_as_percent_of_the_mean_size": 29.1, "mean_absolute_difference_in_changes_between_members_as_percent_of_their_mean_size": 36.2}}}]}